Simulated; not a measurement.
{"film": "amorphous In–Ga oxide (In:Ga = 1:2)", "defect": "one added H", "method": "Plane-wave PAW DFT in VASP 6.6.1, with the potentials In_d, Ga_d_GW, Zn, O and H, at 450 eV, in a periodic amorphous cell of about 72 metal atoms, made self-consistent at the one k-point (¼, ¼, ¼). Each run begins with a rough one in PBEsol, which in a charged cell gives a BRMIX warning, as it starts from neutral atoms. Every run is a single point at a structure that r²SCAN relaxed in our DFT code, in a cell that a learned potential had quenched. A defect's structure is a minimum from a search about one site. It needn't be the lowest there, nor its charge the stable one. The cell has one defect for about 100 O, and a uniform background cancels any charge. Its O are matched to the perfect film's by the least movement, which also names any vacant site, and a distance from the defect is from the nearest of that site and its H. The O K edge is the absorption of X-rays by one O's 1s electron, in the dipole approximation, as the mean of three polarisations. The cell is made self-consistent, without spin, with a whole 1s electron or half of one taken from that O and from the cell, in the meta-GGA r²SCAN or LAK. With that density held, the empty levels are found at four special k-points. A line's energy is its level, plus the cost in total energy of the whole hole in the same functional, plus one constant for each method, which puts crystalline ZnO's highest peak at 537.6 eV, the median of seven published spectra, which span 1.1 eV. Lines are Gaussians, 1 eV wide at half height, and there are no vibrations or excitations of a second electron. Everything is for 528 to 548 eV. The edge is where the cross-section first reaches 0.25 Mb, the mean energy is weighted by it, and a peak is a maximum that stands out by 3% of the highest. An initial-state shift is the depth of r²SCAN's 1s level with no hole, less the mean in the perfect cell. For that, the levels of the half of the atoms that lie furthest from the defect are aligned with the perfect cell's. The O is the hydroxyl's, or at a vacancy the one within 4 Å whose level the vacancy changes most, up or down. It's compared with the O at the same site of the perfect film. A film's spectrum would be the mean over all its O. The initial-state shifts aren't corrected for the charged defect's periodic images or background. In, Ga and Zn count as bonded to O within 2.65, 2.35 and 2.5 Å, and to H within 2.45, 2.2 and 2.25, and H to O within 1.3.", "film's_making": "The film is modelled by 8 cubic, periodic and stoichiometric cells of 180 atoms, with no surface and no hydrogen of their own. A learned potential cooled each from a melt, at 10 K/ps from 1,900 to 700 K, at no pressure. r²SCAN relaxed the cells to zero pressure, though a cube keeps a shear stress of about 1 GPa, and aged them: it put a vacancy (neutral, and +2) or a proton at each O, or a hydride beside each metal atom, relaxed, undid that and relaxed again, and kept any form that was over 0.04 eV lower with no O–O or metal–metal bond. A wider search can still find lower ones. A sputtered or ALD film isn't made so, and its structure may differ.", "known_errors": "At three sites in r²SCAN with a whole hole, a 3×3×3 mesh in place of the four k-points changed the cross-section by 1% on average, and moved the edge and peaks by at most 0.1 eV, though a faint peak can come or go. No larger cell was tried, and no second code has repeated a spectrum.", "lab_check": "Six measured peaks of crystalline β-Ga₂O₃, In₂O₃ and Mg(OH)₂ were compared with our nearest ones. On the scale that we had fixed beforehand, from the highest peaks of ZnO and MgO, r²SCAN's with a whole hole were 1.0 eV off on average, or 30% of the peaks' spacing, which misses our bar of 15%. That matched different peaks of MgO, so after seeing the spectra we set the scale here on ZnO alone. On it the miss is 0.5 eV (15%) with a whole hole in either functional, which is no fresh test. Half a hole does as well on the oxides, but gives no separate first peak in the hydroxide. The heights weren't checked, and we found no measured spectrum of a film like these or of a defect.", "series": "O K edges: added H atoms in amorphous In–Ga oxide (In:Ga = 1:2)", "cell": {"name": "cell 6, site 92", "atoms_with_no_defect": "In24 Ga48 O108", "side_Å": 13.07, "film's_density_g/cm³": 5.82}, "charge": "+1", "hydrogen_is": "a hydroxyl", "atoms_within_4_Å_of_the_defect_or_described_below,_by_their_numbers_in_this_cell,_xyz_in_Å": "H 180: 0.00 0.00 0.00; O 166: -0.21 0.34 0.93; O 92: 0.40 -0.77 -1.38; Ga 33: 1.48 -0.02 1.65; Ga 36: -1.22 -1.54 -1.43; O 119: -1.47 -2.06 0.31; O 116: 2.62 0.26 0.23; Ga 50: -1.77 -0.96 1.76; Ga 46: -1.79 1.96 0.50; Ga 32: 1.41 0.26 -2.44; O 146: -0.32 2.84 -0.25; O 156: -2.65 0.60 1.40; O 95: 1.48 -1.85 1.96; O 147: -2.20 -0.33 -2.29; O 88: 1.84 2.02 -2.05; Ga 28: 0.31 3.16 -1.94; O 173: 1.58 0.38 3.42; O 123: -1.12 -1.45 3.40; O 131: -3.09 2.13 -0.92; O 78: 2.15 2.88 1.44; O 144: 2.83 -2.59 -0.69; Ga 71: 3.76 -1.17 0.04; In 18: 1.60 -3.53 0.71; In 1: 3.30 2.22 -0.20", "about_this_form": ["The film doesn't go back once this defect is undone, so its changes include a lasting rearrangement."], "O": "atom 166", "is": "a hydroxyl's O", "neighbours_(and_how_many_O_each_metal_has)": "Ga at 1.87 Å (4 O), Ga at 2.20 Å (5 O), Ga at 2.31 Å (5 O); H at 1.008 Å", "from_the_defect_Å": 1.01, "in_the_perfect_film": "Ga at 1.86 Å (4 O), Ga at 1.93 Å (4 O), Ga at 2.00 Å (5 O)", "moved_from_there_Å": 0.5, "initial-state_shift_in_r²SCAN_eV": 0.61, "of_which_the_change_from_the_perfect_film_eV": 0.45, "absorption_in_the_perfect_film": {"cross-section_in_Mb_at_every_0.5_eV_from_528_eV": {"r²SCAN, whole hole": "0.00 0.00 0.00 0.00 0.00 0.00 0.01 0.03 0.08 0.18 0.31 0.53 0.83 1.15 1.44 1.42 1.05 0.86 0.73 0.67 0.79 0.86 0.78 0.67 0.57 0.46 0.39 0.35 0.31 0.28 0.27 0.27 0.25 0.27 0.34 0.39 0.45 0.53 0.54 0.48 0.42", "r²SCAN, half a hole": "0.00 0.00 0.00 0.00 0.00 0.00 0.02 0.05 0.10 0.15 0.25 0.40 0.58 0.88 1.26 1.40 1.23 1.03 0.92 0.93 1.05 1.13 1.12 1.00 0.80 0.64 0.53 0.45 0.39 0.36 0.33 0.29 0.29 0.33 0.39 0.44 0.54 0.60 0.58 0.52 0.48", "LAK, whole hole": "0.00 0.00 0.00 0.00 0.00 0.00 0.01 0.03 0.09 0.19 0.32 0.54 0.83 1.13 1.40 1.38 1.01 0.83 0.71 0.64 0.73 0.80 0.75 0.65 0.55 0.44 0.37 0.33 0.30 0.28 0.27 0.27 0.25 0.27 0.33 0.39 0.45 0.52 0.53 0.46 0.41"}, "peaks_in_eV_(and_Mb)": {"r²SCAN, whole hole": "535.2 (1.50), 538.4 (0.86), 546.8 (0.55)", "r²SCAN, half a hole": "535.4 (1.41), 538.6 (1.14), 546.6 (0.61)", "LAK, whole hole": "535.2 (1.45), 538.5 (0.80), 546.8 (0.53)"}, "edge_eV": {"r²SCAN, whole hole": 532.8, "r²SCAN, half a hole": 533.0, "LAK, whole hole": 532.76}, "mean_energy_eV": {"r²SCAN, whole hole": 538.81, "r²SCAN, half a hole": 539.18, "LAK, whole hole": 538.8}}, "absorption_with_the_defect": {"cross-section_in_Mb_at_every_0.5_eV_from_528_eV": {"r²SCAN, whole hole": "0.00 0.00 0.00 0.00 0.00 0.00 0.00 0.00 0.00 0.02 0.06 0.12 0.24 0.42 0.69 0.96 1.07 0.98 0.87 0.97 1.16 1.43 1.66 1.31 0.89 0.76 0.71 0.64 0.58 0.53 0.48 0.42 0.37 0.32 0.28 0.27 0.30 0.35 0.40 0.43 0.39", "r²SCAN, half a hole": "0.00 0.00 0.00 0.00 0.00 0.00 0.00 0.00 0.02 0.04 0.07 0.12 0.18 0.29 0.50 0.78 0.94 0.89 0.75 0.70 0.75 0.95 1.37 1.53 1.35 1.22 1.13 1.09 1.05 0.95 0.79 0.65 0.54 0.46 0.40 0.36 0.39 0.45 0.52 0.52 0.43", "LAK, whole hole": "0.00 0.00 0.00 0.00 0.00 0.00 0.00 0.00 0.00 0.02 0.06 0.12 0.22 0.40 0.65 0.92 1.04 1.00 0.90 0.97 1.15 1.37 1.58 1.30 0.88 0.73 0.70 0.63 0.57 0.52 0.47 0.42 0.38 0.33 0.28 0.26 0.29 0.34 0.39 0.42 0.39"}, "peaks_in_eV_(and_Mb)": {"r²SCAN, whole hole": "536.0 (1.07), 538.9 (1.66)", "r²SCAN, half a hole": "536.1 (0.94), 539.4 (1.53), 547.2 (0.54)", "LAK, whole hole": "536.1 (1.04), 539.0 (1.58)"}, "edge_eV": {"r²SCAN, whole hole": 534.05, "r²SCAN, half a hole": 534.36, "LAK, whole hole": 534.09}, "mean_energy_eV": {"r²SCAN, whole hole": 539.63, "r²SCAN, half a hole": 540.42, "LAK, whole hole": 539.65}}, "change_from_the_perfect_film_eV": {"edge": {"r²SCAN, whole hole": 1.24, "r²SCAN, half a hole": 1.36, "LAK, whole hole": 1.34}, "mean energy": {"r²SCAN, whole hole": 0.82, "r²SCAN, half a hole": 1.23, "LAK, whole hole": 0.85}}, "run_times": ["r²SCAN ground state, with core levels and field gradients, in VASP, 2 runs (180 to 181 atoms): 702 to 742 s each on 16 vCPUs (AMD EPYC, Intel Xeon).", "r²SCAN single point with a core hole, and its absorption at that density, in VASP, 2 runs (180 to 181 atoms): 2,374 to 3,331 s each on 16 vCPUs (AMD EPYC, Intel Xeon).", "r²SCAN single point with half a core hole, and its absorption at that density, in VASP, 2 runs (180 to 181 atoms): 1,905 to 2,648 s each on 16 vCPUs (AMD EPYC, Intel Xeon).", "LAK single point with a core hole, and its absorption at that density, in VASP, 2 runs (180 to 181 atoms): 2,037 to 3,060 s each on 16 vCPUs (AMD EPYC, Intel Xeon).", "LAK ground state, with core levels and field gradients, in VASP, 2 runs (180 to 181 atoms): 842 to 939 s each on 16 vCPUs (AMD EPYC, Intel Xeon)."]}